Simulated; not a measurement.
{"formula": "C6H8O2", "space_group": "C2/m", "property": "spin–orbit splittings at the band edges", "method": {"name": "r²SCAN with spin–orbit coupling", "program": "dft", "known_error": "In our tests on 11 semiconductors with no atom heavier than tellurium, r²SCAN's split-off energies were typically 5% under the measured ones (in Carrier and Wei, arXiv:cond-mat/0403409), while its gaps are usually too narrow, and its spin splittings have had only one test against measurement (Sakano et al., arXiv:1205.3005)."}, "notes": ["The bands, and so the gap, were made self-consistent with spin–orbit coupling, with no atom moved.", "The crystal has an inversion, which with time reversal keeps every level twofold, so no band's spins are split.", "Coordinates of k are in the reciprocal axes of the conventional cell.", "The remaining notes are on the crystal's structure and ground state.", "In a crystal of molecules, the gap in r²SCAN+rVV10 was typically 35 to 45% narrower than by G₀W₀ in our tests."], "structure": {"cell": {"a": 9.436, "b": 6.466, "c": 8.2, "beta": 99.52}, "sites": [["C", "4i", 0.1788, 0, 0.4186], ["C", "4i", 0.2757, 0, 0.1988], ["C", "8j", 0.0865, 0.1586, 0.3047], ["C", "8j", 0.1803, 0.1937, 0.1719], ["H", "4i", 0.1791, 0, 0.5509], ["H", "4i", 0.3713, 0, 0.1403], ["H", "8j", 0.04, 0.2941, 0.3546], ["H", "8j", 0.1165, 0.2018, 0.0485], ["H", "8j", 0.2469, 0.3318, 0.1963], ["O", "4i", 0.0209, 0, 0.7511], ["O", "4i", 0.3182, 0, 0.3767]], "relaxed_in": "r²SCAN+rVV10", "starting_structure": "a measured one from the Crystallography Open Database"}, "values": {"r²SCAN_gap_without_the_coupling_eV": 5.73, "r²SCAN_gap_with_the_coupling_eV": 5.73, "valence_top_at": "near k = (0, 0.42, 0)", "conduction_bottom_at": "Γ", "valence_spin_splitting_meV": 0, "valence_spin_splitting_coefficient_α_eV_Å": 0, "conduction_spin_splitting_meV": 0, "conduction_spin_splitting_coefficient_α_eV_Å": 0}, "ground_state": {"method": "r²SCAN+rVV10", "program": "dft", "energy_above_hull_meV_per_atom": 266, "magnetic_order": "none"}, "notes_on_the_results": {"notes": ["Without the coupling, neither edge is a threefold level that lies clear of the other bands, so no split-off energy is given.", "The remaining notes are on the crystal's structure and ground state.", "Its volume ends 7% smaller than in the measured structure from which it began. The calculation leaves out thermal and zero-point expansion.", "Another structure of this formula, a measured one (COD 2022053) in space group C2/m too, made of separate C₆H₈O₂ molecules whose atoms are bonded differently, lies 133 meV per atom below the crystal."]}, "run_times": {"this_property": ["r²SCAN single point (32 atoms, 48 k-points): 13 s on 4 vCPUs (Intel Xeon).", "r²SCAN single point (32 atoms, 180 k-points): 10 s on 16 vCPUs (Intel Xeon).", "r²SCAN single point with band energies, 2 runs (32 atoms, 48 k-points): 6 s (bands at 31 k-points) and 18 s (bands at 107 k-points) on 16 vCPUs (Intel Xeon).", "r²SCAN+SOC single point with band energies (32 atoms, 48 k-points, with a search for the band edges over many further k-points): 14 s on 16 vCPUs (Intel Xeon).", "Together these used 14 vCPU-minutes."]}}